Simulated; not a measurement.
{"formula": "Pd3Ag4Bi", "space_group": "I4/mmm", "property": "Bader charges", "method": {"name": "r²SCAN, with Bader's analysis of the density", "program": "our DFT code", "known_error": "In our tests on over 100 crystals, our DFT code's and VASP's mean charges of an element differed by 0.01 e in the median, and by about 0.3 e at most, in perchlorates, where our DFT code's match a calculation with all the electrons."}, "notes": ["Sites are numbered by element in the order of the structure's list, and are given only where an element's atoms differ by 0.05 e or more.", "A Bader charge is not an oxidation state: in a salt it's usually smaller, and in an alloy it also counts how the atoms share the space.", "Our own script averages the atoms' charges, and gives any maximum of the density on a bond between two like atoms of a non-metal or metalloid to those atoms.", "Electrons between the atoms, as in an electride, count as an atom's unless the density has a maximum there.", "The values leave out spin–orbit coupling."], "structure": {"cell": {"a": 4.084, "c": 16.879}, "sites": [["Pd", "2a", 0, 0, 0], ["Pd", "4e", 0, 0, 0.2499], ["Ag", "8g", 0, 0.5, 0.1355], ["Bi", "2b", 0, 0, 0.5]], "relaxed_in": "r²SCAN", "starting_structure": "a calculated one from the Alexandria database"}, "values": {"mean_charges_e": {"Pd": -0.21, "Ag": 0.07, "Bi": 0.37}, "charges_of_unlike_sites_e": {"Pd1": -0.31, "Pd2": -0.17}, "mean_basin_volumes_Å3": {"Pd": 17.3, "Ag": 16.7, "Bi": 21.9}}, "ground_state": {"method": "r²SCAN", "program": "our DFT code", "energy_above_hull_meV_per_atom": 91, "magnetic_order": "none"}, "run_times": {"this_property": ["Our DFT code, r²SCAN single point with Bader charges (8 atoms, 576 k-points): 24 s on 4 vCPUs (AMD EPYC)."]}}